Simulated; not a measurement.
{"formula": "C", "crystal": "diamond", "space_group": "Fd-3m", "property": "how much a point defect lowers the lattice thermal conductivity", "of": {"defect": "Nb on C's site", "site": "8a (0.125, 0.125, 0.125)", "charge": 1, "unpaired_electrons": 0, "guest's_distance_from_that_site_in_r²SCAN_Å": 0.52, "masses_amu": {"Nb": 92.9, "C": 12.0}, "1e20_per_cm3_as_percent_of_the_atoms": 0.056}, "series": ["Defects on C's site in diamond, at a charge of +1, as scatterers of heat", "Nb on C's site in diamond, at each charge, as a scatterer of heat", "Nb on C's site in different crystals, at a charge of +1, as a scatterer of heat"], "method": {"programs": "VASP 6.6.1 for the forces, phono3py 4.13 for three-phonon scattering and the Boltzmann equation, FourPhonon 1.3 for four-phonon scattering, and our own scripts for the sum over the three lowest branches, isotope scattering (by Tamura's formula), relaxations, force constants and T-matrix", "steps": ["The defect's spin and starting structure were taken from a separate search of ours in VASP, among several structures. By that search's energies in r²SCAN, set against HSE06's band edges, this is its stable charge for Fermi levels from 0 to 2.53 eV above the valence-band top, in a gap of 5.3 eV.", "It was relaxed in r²SCAN in supercells of 64 and 216 sites, and from r²SCAN's structure in HSE06 and in PBEsol in 64, each at that method's own lattice constants, in a uniform background charge. Since one k-point can distort a defect in the small supercell, r²SCAN relaxed it there with 4 symmetric ones, and the force that one alone then leaves was taken out of the other two methods' relaxations. Its distances and stretching constants are given for the large supercell in r²SCAN, and for the small one in the other two.", "In each of those, force constants were calculated for the guest and its first neighbours, and for any far-moved or spin-bearing atoms and their neighbours, by moves of ±0.02 Å, with symmetry used for equivalent atoms. In r²SCAN's small supercell that was done for the nearest 20 atoms, out to about the second neighbours, and every method takes the outer ones' part from there. HSE06 and PBEsol take the change from the small supercell to the large one from r²SCAN. Further out, to about 7 Å, the change in the force constants comes from the defect's strain and the pure crystal's third-order constants.", "Each phonon's rate of scattering is the T-matrix's, which holds to all orders for one defect in an endless crystal (after Mingo and others, 2010). It's averaged over the defect's orientations, multiplied by the concentration, and added to the phonon's other rates. A rate that is given for a frequency is a weighted mean over the phonons within about 12% of it, each scaled to it as the fourth power (or within about 20% and as the square, for the pure crystal's). So near a sharp resonance it can be far from the rate at that very frequency. Mass and bonds interfere, so their separate parts don't add up to the whole. A resonance here is a frequency at which one scattering channel's phase shift rises through an odd multiple of π/2, where that channel scatters as strongly as it can. It may be sharp or very broad, and is counted only if the shift goes on by at least 0.1π before it falls back. The shifts are found with the crystal's spectrum smoothed over about 0.2% of its highest frequency, so a resonance that needs a sharper feature of that spectrum, such as a flat band's edge, isn't counted. In 200 tests on coarser grids of frequencies and wavevectors, 96% gave the same result within 3%. In the others the lowest resonance moved by up to 60%, or was found on only one grid.", "The pure crystal was relaxed in each method, at 0 K and with no thermal expansion. HSE06's was relaxed in r²SCAN with the hybrid's change in the forces and stress added, as found in a supercell of 64 atoms.", "Its harmonic force constants come from moving each atom by ±0.02 Å, in r²SCAN in a supercell of 216 atoms. HSE06's and PBEsol's are those, plus the method's own difference from r²SCAN in 64 atoms. Each supercell has one k-point, away from Γ, and a cutoff of 420 eV.", "Its third- and fourth-order constants were fitted to the forces in small, randomly shaken supercells, in r²SCAN and in PBEsol. HSE06 has no fit of its own. It takes r²SCAN's, with the third order multiplied by 1.06, the ratio of the two methods' cubic forces in one shaken supercell.", "The conductivity is the lattice's alone, with three-phonon, four-phonon and natural isotope scattering, and is a mean over directions unless one is named. Relaxation times were summed over a mesh of 29,791 wavevectors, except in the three lowest branches, which our own script summed over 6,000 distinct ones that crowd towards Γ. There the three- and four-phonon rates are interpolated, with the three-phonon ones near Γ calculated on meshes two and four times as fine. For longer waves than were calculated, both are taken to fall as the square of the frequency. What the full solution of the Boltzmann equation adds to the relaxation times' result was taken from a mesh of 9,261 wavevectors, and the tunnelling between branches was added."], "known_error": "This method missed our pass mark against measurements at 300 K. For 11 impurities that give few free carriers, r²SCAN's added thermal resistivity is typically off by a factor of 1.6, either way, where the mark was 1.5. The worst three are off by 2.5 to 3, and the conductivity itself typically by 22%. Of 21 pairs of their samples that differ clearly, 15 are in the right order. A twelfth impurity gave no result. It's much worse for dopants that give free carriers. For five in Si, 3C-SiC and GaN, the measured added resistivity is typically four times r²SCAN's, and can be far more, probably because the carriers' own scattering is left out. So these values aren't those of a crystal with that many free carriers. The change in the force constants is cut off beyond the nearest atoms, in every method alike. Against r²SCAN's own forces for a frozen sound wave, on ten dopants, that put the bonds' part of the scattering off by about 10% in the middle of the acoustic band, and by a typical factor of 1.5 (2.7 at worst) at the lowest frequencies tested, either way. Against published calculations of 12 defects, r²SCAN's added resistivity is within 40% for nine. For three shallow dopants it's about two to four times smaller than theirs, which we haven't explained."}, "results": {"r²SCAN": {"mean_conductivity_at_300_K_without_free_carriers_W_per_m_K": {"pure": 2250, "1e17 per cm³": 2220, "1e18 per cm³": 2010, "1e19 per cm³": 1250, "1e20 per cm³": 403, "1e21 per cm³": 114}, "defects_per_cm3_that_lower_it_by": {"a tenth": 9.1e+17, "half": 1.3e+19}, "with_1e20_defects_per_cm3": {"fall_at_300_K_percent": 82, "added_thermal_resistivity_at_300_K_m_K_per_kW": 2.0, "conductivity_at_300_K_with_part_of_the_scattering_W_per_m_K": {"the change of mass alone": 536, "the change of the bonds alone": 683}, "other_conductivities_W_per_m_K": {"at 200 K": {"pure": 4770, "with_defects": 629}, "at 400 K": {"pure": 1540, "with_defects": 358}, "at 600 K": {"pure": 964, "with_defects": 324}, "with boundaries that limit free paths to 20 nm, at 300 K": {"pure": 77.9, "with_defects": 57.1}, "with boundaries that limit free paths to 100 nm, at 300 K": {"pure": 314, "with_defects": 136}, "with boundaries that limit free paths to 1000 nm, at 300 K": {"pure": 1220, "with_defects": 229}}, "below_which_half_of_the_heat_is_carried_by_relaxation_times_at_300_K": {"frequency_THz": {"pure": 14}, "free_path_nm": {"pure": 500}}, "mean_scattering_rates_of_phonons_at_300_K_per_ns": {"4 THz": {"by_the_defects": 4.0, "by_their_mass_alone": 3.0, "by_their_bonds_alone": 0.39, "in_the_pure_crystal": 4.3}, "6 THz": {"by_the_defects": 89, "by_their_mass_alone": 35, "by_their_bonds_alone": 2.1, "in_the_pure_crystal": 8.7}, "8 THz": {"by_the_defects": 720, "by_their_mass_alone": 520, "by_their_bonds_alone": 7.4, "in_the_pure_crystal": 13}, "12 THz": {"by_the_defects": 100, "by_their_mass_alone": 150, "by_their_bonds_alone": 61, "in_the_pure_crystal": 19}, "16 THz": {"by_the_defects": 160, "by_their_mass_alone": 66, "by_their_bonds_alone": 190, "in_the_pure_crystal": 21}, "24 THz": {"by_the_defects": 170, "by_their_mass_alone": 76, "by_their_bonds_alone": 150, "in_the_pure_crystal": 40}}}, "lowest_resonance": {"frequency_THz": 7.0}, "the_guest's_neighbours": [{"to": "3 C", "distance_Å": 1.84, "stretching_constant_eV_per_Å2": 36.2}, {"to": "1 C", "distance_Å": 2.12, "stretching_constant_eV_per_Å2": 13.9}], "C's_neighbours_in_the_pure_crystal": [{"to": "4 C", "distance_Å": 1.54, "stretching_constant_eV_per_Å2": 13.8}], "principal_stiffnesses_against_moving_that_atom_alone_eV_per_Å2": {"Nb": [32.5, 68.9, 68.9], "C in the pure crystal": [46.2, 46.2, 46.2]}}, "HSE06": {"mean_conductivity_at_300_K_without_free_carriers_W_per_m_K": {"pure": 2510, "1e17 per cm³": 2470, "1e18 per cm³": 2230, "1e19 per cm³": 1390, "1e20 per cm³": 449, "1e21 per cm³": 125}, "defects_per_cm3_that_lower_it_by": {"a tenth": 8.7e+17, "half": 1.3e+19}, "with_1e20_defects_per_cm3": {"fall_at_300_K_percent": 82, "added_thermal_resistivity_at_300_K_m_K_per_kW": 1.8, "conductivity_at_300_K_with_part_of_the_scattering_W_per_m_K": {"the change of mass alone": 577, "the change of the bonds alone": 792}, "other_conductivities_W_per_m_K": {"at 200 K": {"pure": 5440, "with_defects": 696}, "at 400 K": {"pure": 1700, "with_defects": 398}, "at 600 K": {"pure": 1060, "with_defects": 360}, "with boundaries that limit free paths to 20 nm, at 300 K": {"pure": 79.3, "with_defects": 59.0}, "with boundaries that limit free paths to 100 nm, at 300 K": {"pure": 323, "with_defects": 143}, "with boundaries that limit free paths to 1000 nm, at 300 K": {"pure": 1300, "with_defects": 246}}, "below_which_half_of_the_heat_is_carried_by_relaxation_times_at_300_K": {"frequency_THz": {"pure": 14}, "free_path_nm": {"pure": 580}}, "mean_scattering_rates_of_phonons_at_300_K_per_ns": {"4 THz": {"by_the_defects": 3.7, "by_their_mass_alone": 2.8, "by_their_bonds_alone": 0.36, "in_the_pure_crystal": 3.3}, "6 THz": {"by_the_defects": 70, "by_their_mass_alone": 31, "by_their_bonds_alone": 1.9, "in_the_pure_crystal": 6.9}, "8 THz": {"by_the_defects": 790, "by_their_mass_alone": 450, "by_their_bonds_alone": 6.5, "in_the_pure_crystal": 11}, "12 THz": {"by_the_defects": 100, "by_their_mass_alone": 160, "by_their_bonds_alone": 53, "in_the_pure_crystal": 17}, "16 THz": {"by_the_defects": 150, "by_their_mass_alone": 68, "by_their_bonds_alone": 190, "in_the_pure_crystal": 19}, "24 THz": {"by_the_defects": 160, "by_their_mass_alone": 75, "by_their_bonds_alone": 150, "in_the_pure_crystal": 38}}}, "lowest_resonance": {"frequency_THz": 7.2}, "the_guest's_neighbours": [{"to": "3 C", "distance_Å": 1.82, "stretching_constant_eV_per_Å2": 38.7}, {"to": "1 C", "distance_Å": 2.11, "stretching_constant_eV_per_Å2": 14.6}], "C's_neighbours_in_the_pure_crystal": [{"to": "4 C", "distance_Å": 1.53, "stretching_constant_eV_per_Å2": 15.6}], "principal_stiffnesses_against_moving_that_atom_alone_eV_per_Å2": {"Nb": [34.5, 71.0, 71.0], "C in the pure crystal": [48.9, 48.9, 48.9]}}, "PBEsol": {"mean_conductivity_at_300_K_without_free_carriers_W_per_m_K": {"pure": 2220, "1e17 per cm³": 2190, "1e18 per cm³": 1990, "1e19 per cm³": 1260, "1e20 per cm³": 410, "1e21 per cm³": 114}, "defects_per_cm3_that_lower_it_by": {"a tenth": 9.4e+17, "half": 1.4e+19}, "with_1e20_defects_per_cm3": {"fall_at_300_K_percent": 82, "added_thermal_resistivity_at_300_K_m_K_per_kW": 2.0, "conductivity_at_300_K_with_part_of_the_scattering_W_per_m_K": {"the change of mass alone": 537, "the change of the bonds alone": 695}, "other_conductivities_W_per_m_K": {"at 200 K": {"pure": 4770, "with_defects": 635}, "at 400 K": {"pure": 1510, "with_defects": 365}, "at 600 K": {"pure": 934, "with_defects": 328}, "with boundaries that limit free paths to 20 nm, at 300 K": {"pure": 79.5, "with_defects": 58.8}, "with boundaries that limit free paths to 100 nm, at 300 K": {"pure": 319, "with_defects": 140}, "with boundaries that limit free paths to 1000 nm, at 300 K": {"pure": 1210, "with_defects": 237}}, "below_which_half_of_the_heat_is_carried_by_relaxation_times_at_300_K": {"frequency_THz": {"pure": 14}, "free_path_nm": {"pure": 490}}, "mean_scattering_rates_of_phonons_at_300_K_per_ns": {"4 THz": {"by_the_defects": 4.4, "by_their_mass_alone": 3.2, "by_their_bonds_alone": 0.42, "in_the_pure_crystal": 4.1}, "6 THz": {"by_the_defects": 100, "by_their_mass_alone": 39, "by_their_bonds_alone": 2.2, "in_the_pure_crystal": 8.2}, "8 THz": {"by_the_defects": 660, "by_their_mass_alone": 580, "by_their_bonds_alone": 7.8, "in_the_pure_crystal": 13}, "12 THz": {"by_the_defects": 96, "by_their_mass_alone": 130, "by_their_bonds_alone": 72, "in_the_pure_crystal": 19}, "16 THz": {"by_the_defects": 160, "by_their_mass_alone": 64, "by_their_bonds_alone": 190, "in_the_pure_crystal": 22}, "24 THz": {"by_the_defects": 160, "by_their_mass_alone": 79, "by_their_bonds_alone": 140, "in_the_pure_crystal": 42}}}, "lowest_resonance": {"frequency_THz": 7.1}, "the_guest's_neighbours": [{"to": "3 C", "distance_Å": 1.83, "stretching_constant_eV_per_Å2": 36.6}, {"to": "1 C", "distance_Å": 2.12, "stretching_constant_eV_per_Å2": 13.3}], "C's_neighbours_in_the_pure_crystal": [{"to": "4 C", "distance_Å": 1.54, "stretching_constant_eV_per_Å2": 14.2}], "principal_stiffnesses_against_moving_that_atom_alone_eV_per_Å2": {"Nb": [32.9, 67.0, 67.0], "C in the pure crystal": [45.1, 45.1, 45.1]}}}, "agreement": "At 300 K, 1e20 of these defects per cm³ lower the mean conductivity by 82% in r²SCAN, 82% in HSE06 and 82% in PBEsol. So the methods agree closely on the added resistivity, whose largest value is 1.11 times the smallest. Beside that of the C that it replaces, the guest's mean stiffness is 23% higher in r²SCAN, 20% higher in HSE06 and 23% higher in PBEsol. In r²SCAN and PBEsol the changes of mass and of the bonds scatter about equally; in HSE06 the change of mass alone scatters more than that of the bonds. The lowest resonance is at 7.0 THz in r²SCAN, 7.2 THz in HSE06 and 7.1 THz in PBEsol.", "structure": {"host": {"cell_in_Å": {"r²SCAN": {"a": 3.561}, "HSE06": {"a": 3.543}, "PBEsol": {"a": 3.555}}, "sites_in_r²SCAN": [["C", "8a", 0.125, 0.125, 0.125]], "origin_choice": 2, "starting_structure": "a measured one from the Crystallography Open Database"}, "the_guest's_place_in_r²SCAN_as_fractions_of_the_cell": [0.041, 0.209, 0.04], "nearby_atoms_in_r²SCAN_in_Å_from_the_guest_with_x_along_a_and_y_in_the_plane_of_a_and_b": [["Nb", 0.0, 0.0, 0.0], ["C", 1.5, 0.76, -0.76], ["C", -0.76, 0.76, 1.5], ["C", -0.76, -1.5, -0.76], ["C", 1.22, -1.22, 1.23], ["C", 0.35, 1.53, -1.53], ["C", -1.53, -0.35, -1.53], ["C", -1.53, 1.53, 0.36], ["C", -0.58, 2.4, -0.57], ["C", -0.58, 0.58, -2.39], ["C", -2.4, 0.58, -0.57], ["C", 0.29, 1.54, 2.17], ["C", 0.29, -2.17, -1.54], ["C", -1.54, -2.17, 0.3], ["C", -1.54, -0.29, 2.17], ["C", 2.17, 1.54, 0.3], ["C", 2.17, -0.29, -1.54]]}, "notes": {"on all the methods": ["These values are for this defect alone, spread at random, with no clusters or precipitates. The higher concentrations may be far more than the crystal can dissolve.", "A charged defect comes with free carriers or with other defects that balance its charge, and their own scattering is left out, as is any heat that carriers conduct. For a shallow dopant, the free carriers can scatter more than the dopant does.", "In r²SCAN the guest has moved 0.5 Å off the site of the C that it replaces, so it isn't a plain substitution.", "Spin–orbit coupling is left out.", "In r²SCAN, the added resistivity at 1e20 per cm³ changes by 1.3% without the finest mesh of wavevectors, by relaxation times, and by under 0.1% if the second neighbours' own force constants come from the strain alone.", "In the small supercell, one k-point leaves a force of up to 0.51 eV/Å in r²SCAN on the structure that was relaxed with several. So the defect feels its periodic images strongly there, and the other methods' differences from r²SCAN are less sure.", "The pure crystal's own force constants and scattering rates were calculated once beforehand, in 65 core-hours, which the runs below leave out.", "VASP prints its BRMIX warning once in a charged cell's first, rough run, since that starts from neutral atoms' density. That one is harmless."]}, "run_times": ["r²SCAN relaxation in VASP (64 atoms): 133 s on 32 vCPUs (Intel Xeon).", "r²SCAN relaxation in VASP, 2 runs (64 to 216 atoms): 24 to 500 s each on 16 vCPUs (AMD EPYC, Intel Xeon).", "r²SCAN force constants in VASP, 4 runs (64 to 216 atoms): 516 to 1,477 s each on 16 vCPUs (AMD EPYC, Intel Xeon).", "the change in the force constants, and the supercell's stability, 4 runs: 1 to 3 s each on 4 vCPUs (AMD EPYC, Intel Xeon).", "the T-matrix, and the Boltzmann equation in phono3py, 3 runs: 351 to 576 s each on 16 vCPUs (AMD EPYC, Intel Xeon).", "the scattering's phase shifts, for any resonances, 3 runs: 87 to 100 s each on 16 vCPUs (Intel Xeon).", "HSE06 relaxation in VASP (64 atoms): 198 s on 16 vCPUs (AMD EPYC).", "HSE06 force constants in VASP (64 atoms): 1,028 s on 16 vCPUs (Intel Xeon).", "PBEsol relaxation in VASP (64 atoms): 61 s on 16 vCPUs (AMD EPYC).", "PBEsol force constants in VASP (64 atoms): 221 s on 16 vCPUs (AMD EPYC)."]}